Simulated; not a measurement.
{"formula": "Cs2OsO2F4", "space_group": "I4/mmm", "property": "Mössbauer parameters", "of": {"nucleus": "189Os"}, "method": {"name": "r²SCAN", "program": "dft", "known_error": "These runs use's own PAW data, which differ from the ground state's."}, "notes": ["The parameters are for atoms at rest. Velocities are for the γ ray of 36.2 keV. The coupling is eQVzz, for the ground level's tabulated quadrupole moment Q of +860 mb (Stone, IAEA, INDC(NDS)-0833, 2021).", "The isomer shift is against a source of ¹⁸⁹Ir, from the density at the nucleus by a straight line that is fitted to the measured shifts of 5 sites. So few sites, none of them in an alloy, make the known error itself unsure, and three of them are complex ions, which we calculated in salts of our own choice. We haven't compared this nucleus's calculated couplings with measured ones.", "Spin–orbit coupling is left out, which can move the gradients at and beside Os. In our tests it moved some heavy elements' by next to nothing, and Bi's in Bi₂Se₃ by over half.", "The remaining notes are on the crystal's structure and ground state.", "The gap in r²SCAN is typically 20 to 30% too narrow, by our tests."], "caution": "The crystal's structure or ground state is in some doubt; see the notes after the results.", "structure": {"cell": {"a": 6.551, "c": 8.749}, "sites": [["Cs", "4d", 0, 0.5, 0.25], ["Os", "2a", 0, 0, 0], ["O", "4e", 0, 0, 0.1986], ["F", "8h", 0.2137, 0.2137, 0]], "relaxed_in": "r²SCAN", "starting_structure": "a calculated one, made by putting other elements into a structure from the Materials Project or the Crystallography Open Database and relaxing it with the learned potential PET-OMat"}, "values": {"sites": {"Os": {"isomer_shift_mm_per_s": -0.26, "quadrupole_coupling_mm_per_s": -33.47, "Vzz_1e21_V_per_m2": -47.0, "asymmetry": 0, "Vzz_axis": "along c (towards a neighbouring O)"}}}, "ground_state": {"method": "r²SCAN", "program": "dft", "energy_above_hull_meV_per_atom": 9, "magnetic_order": "none"}, "notes_on_the_results": {"notes": ["By Löwdin's projections in the DFT code, Os's d orbitals hold 5.58 electrons, and dxy + dx²−y² − (dxz + dyz)/2 − dz² is +0.81, with z along the axis of Vzz. These counts move charge from anions to cations, so they compare only between sites with like neighbours, and to about 0.03 electron. A positive imbalance makes Vzz more positive, but uneven p orbitals, which aren't counted, often outweigh it.", "The remaining notes are on the crystal's structure and ground state.", "The crystal lies 9 meV per atom above another structure of this formula, one from Alexandria in space group C2/m."]}, "run_times": {"this_property": ["r²SCAN single point with electric field gradients (9 atoms, 192 k-points): 12 s on 4 vCPUs (Intel Xeon).", "r²SCAN single point (9 atoms, 192 k-points): 16 s on 4 vCPUs (Intel Xeon).", "Together these used 1.9 vCPU-minutes."]}}